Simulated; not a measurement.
{"kind": "a ferroelectric domain wall's energy and its barrier to moving", "material": "ZrO₂", "phase": "the polar orthorhombic phase (Pca2₁), with its long axis a, its polar and spacer layers of oxygen stacked along b, and its polar axis c. Its non-polar parent is taken as the cubic fluorite", "condition": "a bulk crystal strained across its polar axis, by −1% in both directions, with c relaxed, as in a film", "wall": "180° wall on (100), with the tetragonal pattern reversed and the polar layers in register", "domains": "B is A under the operation (a,b,−c) about a cation's site of the cubic fluorite. The tetragonal pattern is the oxygen columns' alternating shift along a.", "route": "As the wall moves, the threefold oxygens pass through the cations' plane, into the next tetrahedron along c.", "method": "Plane-wave PAW DFT at 0 K, with no applied field and no zero-point energy, in our DFT code, whose builds are named with the runs below. The main method is r²SCAN+rVV10, on whose forces the structures were relaxed. The periodic cell has 120 sites and two walls, and is 52 Å long. Its first two vectors are the single domain's, and its third was free, under that domain's own stress, so that the energies are enthalpies. The two domains were joined at a plane and relaxed, from 1 start. The learned potential PET-MAD then relaxed 15 shaken or shifted copies of one wall, and DFT tried 2 of the other forms that it found. The step is a climbing elastic band of 7 images, on which one wall moves by 2.61 Å to its next like place, everywhere at once. PET-MAD relaxed 4 starting paths, and DFT 1 of them, with steps that the potential proposed. For those starts and steps, a rough term for long-range electric fields was added to the potential. All that was done again in r²SCAN and PBEsol, each from its own relaxed crystal. The values in LDA and HSE06 are single points on the main method's structures, stretched to each one's own lattice, which tend to agree better than separate relaxations would. Our DFT code's energies are on a 4×4×1 k-mesh through Γ, where the relaxations had it shifted, at a cutoff of 540 eV (510 in HSE06). Its search for lower electronic states was on for each of those points, which were closed shells, without spin. A real wall moves far more easily, by small nuclei and with the help of heat.", "numerical_checks": "In a few early wurtzites and PbTiO₃, VASP's wall energies and barriers on the same structures lay within 3% of these. In 19 walls a search three times as wide changed no energy by over 0.1%, and lowered no barrier by over 3.4 mJ/m² (7%). In short cells of 17 wurtzites and PbTiO₃ the RPA's wall energies lay 3 to 14% over r²SCAN's, and its barriers within 9%. In AgI, CuI and CuBr its energies were 25 to 290% higher, and its barriers up to 41%. In nine fluorites its energies lay within 3%, but for the Pbca wall's, which were about 10 mJ/m² (35 to 71%) lower, and its barriers were up to 54% higher. In longer cells GaN's values moved by under 1%, and the energy and barrier of PbTiO₃'s 90° wall by 1.5 and 11%.", "series": ["The 180° wall on (100), with the tetragonal pattern reversed and the polar layers in register, moving so that the threefold oxygens pass through the cations' plane, into the next tetrahedron along c, in bulk ZrO₂ that is strained across its polar axis, changing the biaxial strain"], "lab_check": "No measured wall energy, barrier or binding energy was found for HfO₂ or ZrO₂, so these values are unchecked. Of the first twelve 180° walls calculated in Hf₀.₅Zr₀.₅O₂, the main method's lowest is the one that is locally Pbca, which is the one that has been imaged (PMC8814215). That is a weak test, since earlier calculations agree. A preprint's line scans find more La at two of HfO₂'s walls than in the domains (arXiv:2603.15041), and our mark, set beforehand, was that La paired with a vacancy binds by over 0.05 eV at more than half of the walls. It does so at four of the six that were calculated, one of them by only 0.07 eV, and the other two give no binding, since the vacancy hops. That too is weak, as it tests only a sign, and our rule for telling a hop was settled after those runs.", "wall_energy_mJ_per_m2": {"r²SCAN+rVV10": 190.0, "r²SCAN": 211.2, "PBEsol": 190.9, "LDA": 192.9, "HSE06": 238.5}, "energy_of_the_higher_form_that_the_plain_join_relaxed_to_mJ_per_m2": {"r²SCAN+rVV10": 214.5, "LDA": 224.5, "HSE06": 258.7}, "barrier_to_one_step_mJ_per_m2": {"r²SCAN+rVV10": 30.0, "r²SCAN": 27.3, "PBEsol": 34.0, "LDA": 41.1, "HSE06": 30.9}, "agreement": "The methods agree on the sign of the wall's energy, and span 20% of the largest value. The methods agree on the sign of the barrier, and span 34% of the largest value.", "frame": "The wall lies in the xy plane, with the domain A above it and B below, and a step moves it upwards, so that B grows. From the non-polar parent, A's cations are shifted against its anions towards +x, and B's towards −x, and at a 90° wall both towards +z as well. A row is a line of atoms along x.", "in_r²SCAN+rVV10": {"single_domain": {"lattice_Å": {"a": 5.219, "b": 5.01, "c": 5.116}, "tensile_stress_GPa": {"a": -4.8, "b": -4.7, "c": 0.0}, "change_of_polarisation_as_the_wall_passes_by_Berry_phases_µC_per_cm2": 130.8}, "expansion_across_the_wall_pm": -5, "offset_of_A's_cation_lattice_from_B's_along_x_and_y_pm": [-16, 0], "rows_across_the_wall": {"columns": "element, height above the wall (Å), shift along x (Å) from the middle of its four cations in the cubic parent", "rows": ["O -7.8 0.596", "O -7.8 0.004", "O -5.2 0.608", "O -5.2 0.001", "O -2.6 0.667", "O -2.6 -0.017", "O 0.0 -1.279", "O 0.0 0.000", "O 2.6 -0.667", "O 2.6 0.017", "O 5.2 -0.608", "O 5.2 -0.001", "O 7.8 -0.596", "O 7.8 -0.004"]}, "bonds_and_charges": {"about": "An ion's neighbours are the counter-ions within 1.27 times the mean of its three shortest bonds.", "in_a_domain": {"Zr": {"ions_by_number_of_neighbours": {"7": 4}, "shortest_mean_longest_bond_Å": [2.027, 2.151, 2.238], "least_and_most_Bader_charge": [2.69, 2.69]}, "O": {"least_and_most_Bader_charge": [-1.35, -1.34]}}, "within_2.9_Å_of_the_wall": {"O": {"least_and_most_Bader_charge": [-1.36, -1.32]}, "Zr": {"ions_by_number_of_neighbours": {"7": 4}, "shortest_mean_longest_bond_Å": [2.013, 2.163, 2.357], "least_and_most_Bader_charge": [2.68, 2.68]}}, "the_same_at_the_top_of_the_step": {"O": {"least_and_most_Bader_charge": [-1.35, -1.32]}, "Zr": {"ions_by_number_of_neighbours": {"6": 1, "7": 3}, "shortest_mean_longest_bond_Å": [2.0, 2.153, 2.353], "least_and_most_Bader_charge": [2.67, 2.69]}}}, "step": {"wall's_area_in_the_cell_Å2": 25.6, "images'_energies_meV": [0, 20, 43, 48, 44, 48, 48, 25, 0], "share_of_the_step's_dipole_by_formal_charges": [0.0, 0.14, 0.25, 0.33, 0.49, 0.59, 0.67, 0.85, 1.0], "furthest_move": "O, by 0.74 Å", "order": "The cell's 2 moving rows go partly out of step.", "field_that_would_tilt_every_image_below_the_start_to_first_order_MV_per_cm": 3.2}}, "in_r²SCAN": {"lattice_Å": {"a": 5.233, "b": 5.021, "c": 5.13}, "tensile_stress_GPa": {"a": -4.6, "b": -4.6, "c": 0.0}, "change_of_polarisation_as_the_wall_passes_by_Berry_phases_µC_per_cm2": 133.3}, "in_PBEsol": {"lattice_Å": {"a": 5.204, "b": 5.0, "c": 5.105}, "tensile_stress_GPa": {"a": -4.7, "b": -4.5, "c": 0.0}, "change_of_polarisation_as_the_wall_passes_by_Berry_phases_µC_per_cm2": 131.0}, "band_edges": {"about": "On the k-mesh, with the potentials lined up in the middles of the domains.", "r²SCAN+rVV10": {"gap_of_a_single_domain_eV": 4.391, "gap_of_the_cell_with_walls_eV": 4.186, "shifts_of_its_valence_and_conduction_edges_eV": [0.11, -0.09]}, "HSE06": {"gap_of_a_single_domain_eV": 5.517, "gap_of_the_cell_with_walls_eV": 5.314, "shifts_of_its_valence_and_conduction_edges_eV": [0.1, -0.1]}}, "structure_in_r²SCAN+rVV10": {"about": "The atoms within 5.5 Å of the plane where the domains were joined, in Å.", "cell": [[5.116, 0.0, 0.0], [0.0, 5.01, 0.0], [-0.069, -0.079, 52.095]], "atoms": ["Zr 0.082 -0.089 -5.029", "Zr 2.636 2.599 -5.360", "O 1.362 3.548 -3.828", "O 3.922 3.555 -3.966", "O -0.582 0.875 -3.235", "O 1.964 0.880 -4.522", "Zr 0.090 2.602 -2.423", "Zr 2.640 -0.092 -2.752", "O 1.353 3.992 -1.248", "O 3.914 3.945 -1.355", "O -0.480 1.676 -0.570", "O 1.999 1.656 -1.938", "Zr 0.117 -0.106 0.166", "Zr 2.640 2.589 -0.152", "O 1.275 3.343 1.305", "O 3.833 3.678 1.305", "O 0.267 0.738 2.052", "O 2.283 0.739 0.557", "Zr -0.091 2.588 2.761", "Zr 2.432 -0.106 2.443", "O 1.196 3.991 3.857", "O 3.751 3.944 3.964", "O 0.550 1.655 4.547", "O 3.029 1.675 3.179", "Zr -0.091 -0.093 5.361", "Zr 2.460 2.601 5.031"]}, "run_times": ["r²SCAN+rVV10 relaxation of the unit cell in our DFT code, with starts or steps proposed by the learned potential PET-MAD, and its Berry phases, 2 runs (12 atoms): 42 to 53 s each on 8 vCPUs (AMD EPYC).", "r²SCAN+rVV10 relaxations and elastic bands of a clean wall in our DFT code, with starts or steps proposed by the learned potential PET-MAD and a rough term for long-range fields (120 atoms): 1,746 s on 16 vCPUs (AMD EPYC).", "r²SCAN+rVV10 single points in our DFT code, with a search for lower electronic states (120 atoms): 879 s on 16 vCPUs (AMD EPYC).", "LDA relaxation of the unit cell in our DFT code, with starts or steps proposed by the learned potential PET-MAD, and its Berry phases, 2 runs (12 atoms): 42 to 62 s each on 8 vCPUs (AMD EPYC).", "LDA single points in our DFT code, with a search for lower electronic states (120 atoms): 195 s on 16 vCPUs (AMD EPYC).", "HSE06 relaxation of the unit cell in our DFT code, with starts or steps proposed by the learned potential PET-MAD, 2 runs (12 atoms): 51 to 150 s each on 8 vCPUs (AMD EPYC).", "HSE06 single points in our DFT code, with a search for lower electronic states (120 atoms): 112 s on one H200.", "r²SCAN relaxation of the unit cell in our DFT code, with starts or steps proposed by the learned potential PET-MAD, and its Berry phases, 2 runs (12 atoms): 49 to 102 s each on 8 vCPUs (AMD EPYC).", "r²SCAN relaxations and elastic bands of a clean wall in our DFT code, with starts or steps proposed by the learned potential PET-MAD and a rough term for long-range fields (120 atoms): 1,531 s on 16 vCPUs (AMD EPYC).", "r²SCAN single points in our DFT code, with a search for lower electronic states (120 atoms): 815 s on 16 vCPUs (AMD EPYC).", "PBEsol relaxation of the unit cell in our DFT code, with starts or steps proposed by the learned potential PET-MAD, and its Berry phases, 2 runs (12 atoms): 51 to 80 s each on 8 vCPUs (AMD EPYC).", "PBEsol relaxations and elastic bands of a clean wall in our DFT code, with starts or steps proposed by the learned potential PET-MAD and a rough term for long-range fields (120 atoms): 1,215 s on 16 vCPUs (AMD EPYC).", "PBEsol single points in our DFT code, with a search for lower electronic states (120 atoms): 150 s on 16 vCPUs (AMD EPYC)."]}